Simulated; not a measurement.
{"formula": "Rb2Li2ZrSe4", "space_group": "C2/m", "property": "relaxed structure and formation energy", "method": {"name": "r²SCAN+rVV10", "program": "dft"}, "notes": ["A learned potential took the relaxation's first steps, and DFT finished it. No distortion of lower symmetry was looked for, except any that an order of spins or orbitals brings, so the crystal may be unstable against one.", "The hull is built from a list of measured and predicted phases of these elements, in the same method. Most of those were relaxed by a learned potential and then loosely by DFT, which in a few left the potential's cell as it was.", "In our tests the cohesive energies of 22 transition metals missed by 0.4 eV per atom on average, and a compound carries its elements' errors in proportion.", "A label such as Se1 counts that element's sites, in the structure's order.", "The formation energy is relative to bcc Rb, bcc Li, ω-Zr (lower in r²SCAN+rVV10 than its usual form) and trigonal Se.", "Our list of phases has no other structure of this formula, so none was compared.", "The gap in r²SCAN+rVV10 is typically 20 to 30% too narrow, by our tests."], "values": {"formation_energy_eV_per_atom": -1.543, "energy_above_hull_meV_per_atom": 0, "cohesive_energy_eV_per_atom": 3.95, "band_gap_eV": 1.21, "gap_is_direct": true, "least_direct_gap_eV": 1.21, "density_g_per_cm3": 4.31, "volume_Å3_per_atom": 25.34, "magnetic_order": "none", "dimensions_of_bonding": 3, "is_polar": false, "nearest_neighbours_Å": {"Li–Se": 2.47, "Zr–Se": 2.71, "Rb–Se": 3.45}, "neighbours": {"Rb": "7 Se (3 at 3.45, 2 at 3.52 and 2 at 3.53 Å)", "Li": "4 Se (2 at 2.47, 1 at 2.49 and 1 at 2.62 Å) [LiSe₄ tetrahedron, angles 103 to 117°]", "Zr": "6 Se (2 at 2.71 and 4 at 2.75 Å) [ZrSe₆ octahedron, angles 85 to 95°]", "Se1": "3 Li (2 at 2.47 and 1 at 2.62 Å), 1 Zr at 2.71 Å and 3 Rb at 3.45 Å", "Se2": "1 Li at 2.49 Å, 2 Zr at 2.75 Å and 4 Rb (2 at 3.52 and 2 at 3.53 Å)"}, "shortest_distances_of_other_pairs_Å": {"Li–Li": 2.88, "Li–Zr": 3.44, "Rb–Li": 3.72, "Rb–Rb": 3.93}, "lowest_mixture_of_other_formulas": [{"formula": "Rb2ZrSe3", "space_group": "Cmcm", "share_of_atoms": 0.667, "formation_energy_eV_per_atom": -1.586, "structure_is_by_analogy": true}, {"formula": "Li2Se", "space_group": "Fm-3m", "share_of_atoms": 0.333, "formation_energy_eV_per_atom": -1.42, "structure_is_from": "the Materials Project"}], "energy_above_that_mixture_meV_per_atom": -12}, "structure": {"cell": {"a": 15.093, "b": 4.073, "c": 7.863, "beta": 109.34}, "sites": [["Rb", "4i", 0.1373, 0, 0.5618], ["Li", "4i", 0.3198, 0, 0.0169], ["Zr", "2a", 0, 0, 0], ["Se", "4i", 0.1883, 0, 0.1658], ["Se", "4i", 0.4853, 0, 0.2248]], "relaxed_in": "r²SCAN+rVV10", "before_relaxation": {"source": "a calculated one from the Alexandria database", "space_group": "C2/m", "cell": {"a": 15.286, "b": 4.125, "c": 7.996, "beta": 109.26}, "sites": [["Rb", "4i", 0.138, 0, 0.5627], ["Li", "4i", 0.3205, 0, 0.0172], ["Zr", "2a", 0, 0, 0], ["Se", "4i", 0.1876, 0, 0.1642], ["Se", "4i", 0.4857, 0, 0.2226]]}}, "notes_on_the_results": {"notes": ["Through its 4 Se, Li shares edges with 2 Li and 2 Zr, and corners with 2 Li (Li–Se–Li 111°) and 1 Zr. Through its 6 Se, Zr shares edges with 4 Li and 2 Zr, and corners with 2 Li. That count leaves out Rb.", "No moments survive from a start with parallel spins.", "The band gap is direct, at Γ."], "on_the_method": {"known_error": "On compounds with a large volume per atom in our tests, it missed measured formation enthalpies by 0.06 eV per atom and volumes by 1.7% on average. Its competing phases and elements may have used any of our builds. Put on one zero, their energies agreed within 0.13 meV per atom in nine of ten, but about one magnetic run in fifty ended in another state."}}, "run_times": {"relaxation_and_ground_state": ["The learned potential PET-MAD, first guess at the structure, which DFT may not use (9 atoms): 12 s on 4 vCPUs (AMD EPYC).", "r²SCAN+rVV10 single point (9 atoms, 48 k-points, spin-polarised): 15 s on 4 vCPUs (Intel Xeon).", "r²SCAN+rVV10 single point (9 atoms, 200 k-points): 17 s on 16 vCPUs (Intel Xeon).", "r²SCAN+rVV10 relaxation (9 atoms, 48 k-points, 5 steps): 13 s on 16 vCPUs (Intel Xeon).", "r²SCAN+rVV10 single point with band energies (9 atoms, 48 k-points, bands at 88 k-points): 15 s on 16 vCPUs (Intel Xeon).", "r²SCAN+rVV10 single point with band energies (9 atoms, 48 k-points, bands at 17 k-points): 6 s on 4 vCPUs (AMD EPYC).", "Together these used 14 vCPU-minutes."]}}